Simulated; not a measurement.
{"material": "HfO2 with Mg on 6.25% of the cation sites and Mo on 6.25% of the cation sites, stress-free", "wanted": "its permittivity, stiffness and piezoelectric constants", "series": ["Fluorite oxides with 2 Mg on cation sites and 2 Mo on cation sites, in a cell of 32 formula units, stress-free: the host changes", "HfO2 with n Mg on cation sites and n Mo on cation sites, in a cell of 32 formula units, stress-free: the number n changes", "HfO2 with 2 X on cation sites and 2 Mo on cation sites, in a cell of 32 formula units, stress-free: the element X changes"], "method": "Plane-wave PAW DFT in our DFT code, at 0 K, in a neutral periodic cell of 32 formula units, Hf28Mg2Mo2O64, with a smooth cutoff centred at 570 eV (510 in HSE06). Structures were searched with the learned potential PET-MAD, and relaxed on the forces of r²SCAN+rVV10. The cations are in one fixed quasi-random arrangement. The search for the tetragonal phase leans against forms in which Hf and Zr lose their eighth bond, so such a form can lie lower. The cell's edges are relaxed and its angles held, but for the monoclinic one. Values in r²SCAN, PBEsol, LDA and HSE06 are each relaxed again in that functional, on its own lattice. Gaps are between the last filled and the first empty level on four k-points that include Γ, after a search for lower electronic states. Optical permittivities and Born charges are by perturbation theory, on k-points that our DFT code refines. The ions' harmonic response, the stiffness and the Berry phases are by finite differences on the k-point (¼, ¼, ¼), and in HSE06 on those four points.", "definitions": "Permittivities are relative and at fixed strain, stiffnesses are at fixed field, and piezoelectric constants are the proper ones. All are those of one domain, with no part from moving walls, hopping defects or a change of phase. Axes 1, 2 and 3 are x, y and z, which lie along or near each cell's a, b and c. In the polar phase a is the long axis, and c points along the polarisation as counted from the fluorite structure. The tetragonal phase has a cell like the fluorite's, and its fourfold axis is that of its largest shift, which is usually a. d33f is along c, with the plane across it clamped. A mean is a third of the trace. The effective polar frequency is that at which one vibration with all the Born charges' strength would give the ions' part of the permittivity. The shifts are means along axis 3, for a field or a strain along it, and linearity is tested only there. Coordinations are Hoppe's effective ones.", "known_errors": ["Mean errors of r²SCAN+rVV10 against measurements at room temperature, with marks that were set beforehand: monoclinic and polar fluorites' static permittivity, 17% on 4 values (mark 25%); bulk yttria-stabilised zirconia's static permittivity, 21% on 4 values (mark 20%) and 44% on 1 change with doping, which misses; doped tetragonal and cubic films' static permittivity, 41% on 6 values (mark 25%), which misses; yttria-stabilised zirconia's optical permittivity, 9% on 1 value (mark 10%).", "For HfO2 and its alloys alone, the sizes were off by these amounts: static permittivity −31 to +145% (8 values).", "For ZrO2 and its alloys alone, the sizes were off by these amounts: static permittivity −11 to +27% (6 values); optical permittivity +9% (1 value).", "Laboratories differ by up to about half on these permittivities. Stiffnesses, piezoelectric constants, strained films and uncompensated vacancies weren't checked against measurements.", "Against denser k-meshes, in one or two doped cells, the semilocal permittivities, stiffnesses and e33 moved by 0.2% at most, and the shears' e by under 2%, but the one k-point splits tetragonal HfO2's two equal principal values by up to 6%.", "In 16 polar cells VASP, along our DFT code's patterns of shifts, differed on average by 2.9% in the ions' part of ε33, 3.7% in e33 and 0.6% in C33.", "In 3 doped hafnias, the standard deviation between two or three quasi-random arrangements was 0 to 2% in the monoclinic phase's mean static permittivity, 1 to 5% in the polar one's, 18 to 39% in the tetragonal one's and 7 to 43% in e33.", "In 5 doped zirconias, the standard deviation between two or three quasi-random arrangements was 0 to 1% in the monoclinic phase's mean static permittivity, 1 to 10% in the polar one's, 2 to 7% in the tetragonal one's and 3 to 32% in e33."], "doubts": ["Some of these results are doubtful; see the notes after them."], "phases": {"polar orthorhombic (Pca2₁)": {"mean_static_permittivity": {"r²SCAN+rVV10": 22.7, "r²SCAN": 23.7, "PBEsol": 24.3, "LDA": 22.7, "HSE06": 23.4}, "static_permittivity_11_22_33": {"r²SCAN+rVV10": [19.9, 24.3, 23.9], "r²SCAN": [20.2, 25.7, 25.3], "PBEsol": [21.3, 26.5, 25.0], "LDA": [20.3, 24.8, 23.0], "HSE06": [19.2, 25.4, 25.6]}, "mean_optical_permittivity": {"r²SCAN+rVV10": 4.93, "r²SCAN": 4.89, "PBEsol": 5.38, "LDA": 5.42, "HSE06": 4.52}, "e33_C_per_m2": {"r²SCAN+rVV10": -1.53, "r²SCAN": -1.53, "PBEsol": -1.46, "LDA": -1.53, "HSE06": -1.73}, "e31_C_per_m2": {"r²SCAN+rVV10": -2.27, "r²SCAN": -2.8, "PBEsol": -2.21, "LDA": -1.71, "HSE06": -3.24}, "e32_C_per_m2": {"r²SCAN+rVV10": -1.6, "r²SCAN": -1.71, "PBEsol": -1.54, "LDA": -1.41, "HSE06": -1.85}, "e15_C_per_m2": {"r²SCAN+rVV10": -0.34, "r²SCAN": -0.44, "PBEsol": -0.33, "LDA": -0.23, "HSE06": -0.52}, "e24_C_per_m2": {"r²SCAN+rVV10": 0.68, "r²SCAN": 0.65, "PBEsol": 0.73, "LDA": 0.75, "HSE06": 0.53}, "d33_pm_per_V": {"r²SCAN+rVV10": -2.1, "r²SCAN": -1.9, "PBEsol": -2.1, "LDA": -2.6, "HSE06": -2.4}, "d31_pm_per_V": {"r²SCAN+rVV10": -5.3, "r²SCAN": -8.3, "PBEsol": -5.4, "LDA": -3.1, "HSE06": -11.6}, "d32_pm_per_V": {"r²SCAN+rVV10": -1.7, "r²SCAN": -1.5, "PBEsol": -1.7, "LDA": -1.6, "HSE06": -1.4}, "d15_pm_per_V": {"r²SCAN+rVV10": -4.0, "r²SCAN": -5.8, "PBEsol": -4.1, "LDA": -2.6, "HSE06": -7.7}, "d24_pm_per_V": {"r²SCAN+rVV10": 7.6, "r²SCAN": 7.5, "PBEsol": 8.8, "LDA": 8.6, "HSE06": 6.0}, "d33f_pm_per_V": {"r²SCAN+rVV10": -4.0, "r²SCAN": -4.04, "PBEsol": -4.01, "LDA": -4.02, "HSE06": -4.64}, "C11_C22_C33_GPa": {"r²SCAN+rVV10": [348, 387, 383], "r²SCAN": [304, 381, 381], "PBEsol": [333, 369, 365], "LDA": [386, 392, 381], "HSE06": [265, 378, 379]}, "C23_C13_C12_GPa": {"r²SCAN+rVV10": [123, 96, 131], "r²SCAN": [119, 79, 112], "PBEsol": [120, 96, 127], "LDA": [130, 117, 152], "HSE06": [113, 61, 95]}, "C44_C55_C66_GPa": {"r²SCAN+rVV10": [89, 86, 124], "r²SCAN": [87, 76, 116], "PBEsol": [82, 79, 116], "LDA": [88, 90, 127], "HSE06": [88, 69, 112]}, "Hill_bulk_and_shear_moduli_GPa": {"r²SCAN+rVV10": [201, 109], "r²SCAN": [185, 104], "PBEsol": [194, 102], "LDA": [217, 110], "HSE06": [168, 100]}, "gap_eV": {"r²SCAN+rVV10": 2.13, "r²SCAN": 2.16, "PBEsol": 1.87, "LDA": 1.85, "HSE06": 3.37}, "lattice_constants_A": {"r²SCAN+rVV10": [5.225, 4.995, 5.032], "r²SCAN": [5.246, 5.009, 5.049], "PBEsol": [5.222, 4.997, 5.032], "LDA": [5.172, 4.956, 4.986], "HSE06": [5.252, 5.011, 5.051]}, "what_explains_them_in_r²SCAN+rVV10": {"volume_per_cation_site_A3": 32.84, "density_g_per_cm3": 9.896, "by_element": {"Mg": {"coordination": 6.1, "bond_A": 2.135, "bader_charge_e": 1.77, "mean_born_charge_e": 2.36, "shift_against_O_pm_per_MV_per_cm": 0.78, "shift_against_O_pm_per_percent_of_strain": -1.27}, "Hf": {"coordination": 6.6, "bond_A": 2.124, "bader_charge_e": 2.73, "mean_born_charge_e": 5.24, "shift_against_O_pm_per_MV_per_cm": 0.77, "shift_against_O_pm_per_percent_of_strain": -1.08}, "Mo": {"coordination": 6.1, "bond_A": 1.961, "bader_charge_e": 2.85, "mean_born_charge_e": 6.25, "shift_against_O_pm_per_MV_per_cm": 0.71, "shift_against_O_pm_per_percent_of_strain": -0.85}, "O": {"coordination": 3.3, "bond_A": 2.107, "bader_charge_e": -1.34, "mean_born_charge_e": -2.56}}, "largest_shear_stress_that_the_held_shape_leaves_GPa": 0.6, "anions'_mean_polar_shift_A": 0.276, "effective_polar_frequency_per_cm": 302, "ions'_part_of_the_permittivity_33": {"linear": 19.0, "between fields of ±1 MV/cm": 19.1}, "with_the_ions_clamped": {"e33_C_per_m2": 0.6, "C33_GPa": 450}, "ions'_part_of_e33_C_per_m2": {"linear": -2.13, "between strains of ±0.5%": -2.13}}}, "tetragonal (P4₂/nmc)": {"mean_static_permittivity": {"r²SCAN+rVV10": 31.2, "r²SCAN": 33.9, "PBEsol": 33.0, "LDA": 28.9, "HSE06": 33.8}, "static_permittivity's_principal_values": {"r²SCAN+rVV10": [20.7, 29.9, 43.1], "r²SCAN": [21.1, 32.6, 48.0], "PBEsol": [22.1, 31.0, 46.0], "LDA": [21.2, 28.0, 37.4], "HSE06": [21.0, 31.7, 48.6]}, "mean_optical_permittivity": {"r²SCAN+rVV10": 4.84, "r²SCAN": 4.8, "PBEsol": 5.28, "LDA": 5.34, "HSE06": 4.46}, "Hill_bulk_and_shear_moduli_GPa": {"r²SCAN+rVV10": [212, 67]}, "gap_eV": {"r²SCAN+rVV10": 2.52, "r²SCAN": 2.56, "PBEsol": 2.25, "LDA": 2.21, "HSE06": 3.84}, "lattice_constants_A": {"r²SCAN+rVV10": [5.162, 5.061, 5.055], "r²SCAN": [5.188, 5.071, 5.066], "PBEsol": [5.153, 5.061, 5.057], "LDA": [5.092, 5.019, 5.019], "HSE06": [5.186, 5.075, 5.066]}, "share_of_Hf_and_Zr_with_eight_bonds_of_those_that_vacancies_allow": {"r²SCAN+rVV10": 0.43, "r²SCAN": 0.43, "PBEsol": 0.43, "LDA": 0.43, "HSE06": 0.46}, "what_explains_them_in_r²SCAN+rVV10": {"volume_per_cation_site_A3": 33.01, "density_g_per_cm3": 9.843, "by_element": {"Mg": {"coordination": 5.9, "bond_A": 2.15, "bader_charge_e": 1.78, "mean_born_charge_e": 2.34, "shift_against_O_pm_per_MV_per_cm": 1.7}, "Hf": {"coordination": 6.7, "bond_A": 2.132, "bader_charge_e": 2.73, "mean_born_charge_e": 5.26, "shift_against_O_pm_per_MV_per_cm": 1.44}, "Mo": {"coordination": 4.5, "bond_A": 1.84, "bader_charge_e": 2.83, "mean_born_charge_e": 5.97, "shift_against_O_pm_per_MV_per_cm": 0.66}, "O": {"coordination": 3.2, "bond_A": 2.099, "bader_charge_e": -1.34, "mean_born_charge_e": -2.56}}, "largest_shear_stress_that_the_held_shape_leaves_GPa": 1.4, "anions'_mean_tetragonal_shift_along_a_b_c_A": [0.29, 0.07, 0.0], "effective_polar_frequency_per_cm": 246, "ions'_part_of_the_permittivity_33": {"linear": 33.7, "between fields of ±1 MV/cm": 34.6}}}, "monoclinic (P2₁/c)": {"mean_static_permittivity": {"r²SCAN+rVV10": 19.1, "r²SCAN": 19.6, "PBEsol": 20.2, "LDA": 19.1, "HSE06": 19.1}, "static_permittivity's_principal_values": {"r²SCAN+rVV10": [15.3, 20.2, 21.7], "r²SCAN": [15.7, 20.8, 22.3], "PBEsol": [16.2, 21.2, 23.1], "LDA": [15.4, 20.0, 21.9], "HSE06": [15.3, 20.3, 21.8]}, "mean_optical_permittivity": {"r²SCAN+rVV10": 4.81, "r²SCAN": 4.76, "PBEsol": 5.22, "LDA": 5.26, "HSE06": 4.4}, "Hill_bulk_and_shear_moduli_GPa": {"r²SCAN+rVV10": [177, 95]}, "gap_eV": {"r²SCAN+rVV10": 2.04, "r²SCAN": 2.04, "PBEsol": 1.77, "LDA": 1.77, "HSE06": 3.21}, "lattice_constants_A": {"r²SCAN+rVV10": [5.244, 5.072, 5.162], "r²SCAN": [5.284, 5.097, 5.158], "PBEsol": [5.256, 5.08, 5.156], "LDA": [5.198, 5.032, 5.12], "HSE06": [5.295, 5.108, 5.149]}, "what_explains_them_in_r²SCAN+rVV10": {"angles_deg": [90.0, 90.0, 99.1], "volume_per_cation_site_A3": 33.89, "density_g_per_cm3": 9.588, "by_element": {"Mg": {"coordination": 5.6, "bond_A": 2.105, "bader_charge_e": 1.77, "mean_born_charge_e": 2.37, "shift_against_O_pm_per_MV_per_cm": 0.71}, "Hf": {"coordination": 6.6, "bond_A": 2.12, "bader_charge_e": 2.72, "mean_born_charge_e": 5.18, "shift_against_O_pm_per_MV_per_cm": 0.53}, "Mo": {"coordination": 6.2, "bond_A": 1.962, "bader_charge_e": 2.86, "mean_born_charge_e": 6.46, "shift_against_O_pm_per_MV_per_cm": 0.66}, "O": {"coordination": 3.3, "bond_A": 2.107, "bader_charge_e": -1.33, "mean_born_charge_e": -2.54}}, "largest_shear_stress_that_the_held_shape_leaves_GPa": 0.4, "effective_polar_frequency_per_cm": 334, "ions'_part_of_the_permittivity_33": {"linear": 15.3, "between fields of ±1 MV/cm": 15.3}}}}, "changes": {"from": "HfO2, stress-free", "the polar phase's mean static permittivity": {"r²SCAN+rVV10": 1.8, "r²SCAN": 2.1, "PBEsol": 2.0, "LDA": 1.6, "HSE06": 2.6, "methods_agree_on_the_sign": "yes"}, "the polar phase's e33, in C/m²": {"r²SCAN+rVV10": -0.13, "r²SCAN": -0.26, "PBEsol": -0.12, "LDA": -0.06, "HSE06": -0.43, "methods_agree_on_the_sign": "yes"}, "the polar phase's d33 with its plane clamped, in pm/V": {"r²SCAN+rVV10": -0.58, "r²SCAN": -0.94, "PBEsol": -0.59, "LDA": -0.38, "HSE06": -1.53, "methods_agree_on_the_sign": "yes"}, "the tetragonal phase's mean static permittivity": {"r²SCAN+rVV10": -48.4, "r²SCAN": -88.2, "PBEsol": -52.4, "LDA": -27.3, "HSE06": -47.5, "methods_agree_on_the_sign": "yes"}, "the monoclinic phase's mean static permittivity": {"r²SCAN+rVV10": 1.8, "r²SCAN": 2.0, "PBEsol": 2.0, "LDA": 1.6, "HSE06": 2.1, "methods_agree_on_the_sign": "yes"}}, "r²SCAN+rVV10_structure_of_the_polar_phase": {"cell_A": [[10.45, 0.0, 0.0], [0.0, 9.991, 0.0], [0.0, 0.0, 10.065]], "fractional_positions": {"Mg": "0.9831 0.9952 0.9924; 0.4728 0.5040 0.4921", "Hf": "0.9816 0.9893 0.5025; 0.0171 0.7617 0.7530; 0.0139 0.7633 0.2495; 0.9870 0.4903 0.9990; 0.9877 0.4911 0.4997; 0.0178 0.2527 0.7463; 0.0203 0.2539 0.2449; 0.7682 0.9884 0.7561; 0.7698 0.9917 0.2476; 0.7390 0.7633 0.0077; 0.7297 0.7570 0.5023; 0.7689 0.4947 0.2483; 0.7313 0.2518 0.0065; 0.7377 0.2575 0.4990; 0.4860 0.9904 0.9971; 0.4864 0.9921 0.5060; 0.5114 0.7539 0.7415; 0.5155 0.7599 0.2508; 0.4842 0.4925 0.0030; 0.5141 0.2608 0.7498; 0.2639 0.9880 0.7527; 0.2602 0.9891 0.2429; 0.2316 0.7588 0.9986; 0.2332 0.7579 0.4986; 0.2700 0.4893 0.7476; 0.2675 0.4944 0.2515; 0.2287 0.2518 0.9988; 0.2380 0.2601 0.5015", "Mo": "0.7681 0.4874 0.7519; 0.5152 0.2675 0.2605", "O": "0.8658 0.8445 0.8731; 0.8799 0.8528 0.6262; 0.8666 0.8566 0.3776; 0.8758 0.8500 0.1299; 0.9308 0.5782 0.8084; 0.8125 0.5832 0.5820; 0.9327 0.5919 0.3223; 0.8157 0.5856 0.0666; 0.8541 0.3596 0.8677; 0.8876 0.3558 0.6250; 0.8637 0.3594 0.3743; 0.8860 0.3544 0.1210; 0.9296 0.0910 0.8131; 0.8136 0.0895 0.5709; 0.9288 0.0953 0.3266; 0.8153 0.0899 0.0732; 0.6177 0.8783 0.8738; 0.6314 0.8988 0.6261; 0.6170 0.8999 0.3754; 0.6312 0.8995 0.1243; 0.6921 0.6375 0.8115; 0.5675 0.6626 0.5686; 0.6843 0.6608 0.3201; 0.5705 0.6596 0.0698; 0.6201 0.3990 0.8759; 0.6549 0.3908 0.6384; 0.6054 0.3889 0.3768; 0.6309 0.3911 0.1331; 0.6755 0.1518 0.8331; 0.5678 0.1651 0.5691; 0.6786 0.1706 0.3110; 0.5602 0.1653 0.0824; 0.3668 0.8535 0.8743; 0.3824 0.8562 0.6251; 0.3672 0.8679 0.3737; 0.3859 0.8540 0.1228; 0.4366 0.5892 0.8238; 0.3134 0.5958 0.5760; 0.4290 0.5951 0.3125; 0.3152 0.5842 0.0669; 0.3690 0.3539 0.8803; 0.3844 0.3542 0.6260; 0.3716 0.3496 0.3696; 0.3938 0.3489 0.1339; 0.4349 0.0877 0.8161; 0.3178 0.0883 0.5659; 0.4437 0.1103 0.3128; 0.3183 0.0851 0.0646; 0.1190 0.8942 0.8759; 0.1315 0.8939 0.6258; 0.1140 0.8987 0.3752; 0.1374 0.8857 0.1292; 0.1784 0.6542 0.8217; 0.0621 0.6635 0.5671; 0.1820 0.6614 0.3203; 0.0629 0.6582 0.0687; 0.1122 0.3888 0.8742; 0.1351 0.3963 0.6238; 0.1190 0.3945 0.3743; 0.1374 0.3955 0.1233; 0.1862 0.1608 0.8160; 0.0685 0.1606 0.5671; 0.1890 0.1601 0.3188; 0.0706 0.1564 0.0739"}}, "notes_on_the_results": {"doubts": ["In every method the tetragonal cell has distorted with the cell's own period, and only 43 to 46% of the Hf and Zr that could have eight bonds keep them. That can halve its permittivity."]}, "run_times": ["one phase's search with PET-MAD, and its r²SCAN+rVV10 relaxations in our DFT code, 6 runs (96 atoms): 173 to 1,329 s each on 8 vCPUs (AMD EPYC, Intel Xeon).", "r²SCAN+rVV10 relaxations and responses to fields and strains, for 3 phases, in our DFT code (96 atoms): 7,314 s on 16 vCPUs (Intel Xeon).", "the phases relaxed again in r²SCAN, in our DFT code, with steps from PET-MAD (96 atoms): 760 s on 8 vCPUs (Intel Xeon).", "r²SCAN relaxations and responses to fields and strains, for 3 phases, in our DFT code (96 atoms): 2,442 s on 16 vCPUs (AMD EPYC).", "the phases relaxed again in PBEsol, in our DFT code, with steps from PET-MAD (96 atoms): 588 s on 8 vCPUs (Intel Xeon).", "PBEsol relaxations and responses to fields and strains, for 3 phases, in our DFT code (96 atoms): 2,178 s on 16 vCPUs (Intel Xeon).", "the phases relaxed again in LDA, in our DFT code, with steps from PET-MAD (96 atoms): 539 s on 8 vCPUs (Intel Xeon).", "LDA relaxations and responses to fields and strains, for 3 phases, in our DFT code (96 atoms): 2,117 s on 16 vCPUs (Intel Xeon).", "HSE06 relaxations and responses to fields and strains, for 3 phases, in our DFT code (96 atoms): 555 s on one H100."]}